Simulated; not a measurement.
{"formula": "Rb4Ca3Br10", "space_group": "I4/mmm", "property": "band gap under pressure", "method": {"name": "r²SCAN+rVV10, from cells of slightly less and more volume with the shape and atoms relaxed, at 0 K", "program": "dft", "known_error": "In our tests of r²SCAN on nine mostly stiff crystals without moments, the gap's dE/d ln V was on average 1.0 eV from the measured one and its dE/dP 7 meV per GPa, though a soft crystal's error per GPa can be many times that."}, "notes": ["The remaining notes are on the crystal's structure and ground state.", "The gap of a halide in r²SCAN+rVV10 is typically 25 to 35% too narrow, by our tests."], "values": {"gap_slope_with_pressure_meV_per_GPa": 103, "gap_slope_with_log_volume_eV": -2.13, "least_direct_gap_slope_with_log_volume_eV": -2.64, "hydrostatic_bulk_modulus_GPa": 20.7}, "structure": {"cell": {"a": 5.613, "c": 39.38}, "sites": [["Rb", "4e", 0, 0, 0.3002], ["Rb", "4e", 0, 0, 0.431], ["Ca", "2a", 0, 0, 0], ["Ca", "4e", 0, 0, 0.1442], ["Br", "4c", 0, 0.5, 0], ["Br", "4e", 0, 0, 0.0715], ["Br", "4e", 0, 0, 0.2154], ["Br", "8g", 0, 0.5, 0.14]], "relaxed_in": "r²SCAN+rVV10", "starting_structure": "a calculated one from the Alexandria database"}, "ground_state": {"method": "r²SCAN+rVV10", "program": "dft", "energy_above_hull_meV_per_atom": 36, "band_gap_eV": 4.76, "magnetic_order": "none"}, "notes_on_the_results": {"notes": ["With 2% less and more volume (steps of 0.02 in ln V), and the shape and atoms relaxed, the pressure changes by +0.43 and −0.40 GPa, which is a bulk modulus of 20.7 GPa. Each 1% of volume changes a by 0.32% and c by 0.37%.", "The r²SCAN+rVV10 gap changes by +42 meV when squeezed and by −43 meV when stretched, so dE/d ln V is −2.13 eV and dE/dP is 102.8 meV per GPa.", "The least direct gap changes by +53 meV when squeezed and by −53 meV when stretched, so its dE/d ln V is −2.64 eV and its dE/dP is 127.6 meV per GPa."]}, "run_times": {"this_property": ["r²SCAN+rVV10 relaxation in a fixed cell, 5 runs (17 atoms, 81 k-points): from 6 s (2 steps) to 23 s (4 steps) on 16 vCPUs, summing to 69 s.", "r²SCAN+rVV10 single point with band energies, 3 runs (17 atoms, 25 k-points): from 5 s (bands at 21 k-points) to 12 s (bands at 25 k-points) on 16 vCPUs, summing to 29 s.", "Together these used 26 vCPU-minutes."]}}